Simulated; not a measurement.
{"step": "AlCpCl* → AlCl* + (Cp)*", "abbreviations": {"Cp": "cyclopentadienyl, C5H5"}, "face": "RuAl(110)", "about": "Part of a network of reactions for the thermal atomic layer deposition of RuAl on itself. The slab was cut from the crystal at rev-vdW-DF2's lattice (a = 2.993 Å), and is 6.3 Å thick, with its lowest 50% of atoms held and Al and Ru outermost. In rev-vdW-DF2 its surface energy is 42% above that of the lowest face that was tried, (100), at chemical potentials midway between those of the film's equilibria with its two neighbouring solids. In rev-vdW-DF2's tests of this slab with Cl, CO and an adatom, a finer k-mesh than the energies' moved an energy of adsorption by up to 0.007 eV (0.4%), a wider cell (where the site was the same) by 0.01 eV (0.6%), and more held layers by 0.05 eV (2.7%), where the percentages are of those energies' mean size. The clean slab has no moment in rev-vdW-DF2, but r²SCAN+rVV10 has a magnetic state that is 1 meV an atom lower, which isn't used.", "method": "Plane-wave PAW DFT in our DFT code. rev-vdW-DF2 made the structures and vibrations, from starts that learned potentials proposed, and r²SCAN+rVV10, optB88-vdW and RPBE are single points on those structures. optB88-vdW is close kin to rev-vdW-DF2, so their agreement shows little, and RPBE has no dispersion, so it binds large fragments too weakly. A star marks what is adsorbed. Each fragment is alone in its cell on a clean face, where a film that grows is crowded and rough. Energies are electronic, with no zero-point energy unless they say so. The slab is Al32Ru32, with its lowest 32 atoms held, in a cell of 1.01 nm² by 22.5 Å, with a dipole correction. Its k-mesh is 2×2 shifted for structures and 3×3 for energies, which are extrapolated from a Gaussian smearing of 0.2 eV. Each energy had a search for lower electronic states. rev-vdW-DF2's also tested for a magnet, and the other methods have spin only where it found one. Wavenumbers are with the slab held still, so by the reduced mass the stretch of a bond to one of its atoms is too low, by up to about half where that atom is much the lighter. Reactants and products are each at their lowest found, and apart, from runs that aren't among those timed here. Atoms count as bonded within 1.22 times the sum of their covalent radii plus 0.1 Å, and hollows of different stacking aren't told apart.", "search": "The learned potential PET-MAD began 32 scans, and refined the lowest, which it also tried at 24 other places. Another learned potential climbed from 32 copies of the lowest tops. DFT tried 2 of the lowest paths, and a lower one may exist. Moves between sites and conformers are taken to be faster than the step. One calculator jumped between all these structures, which is the likely cause of any warning on its trajectory's energy.", "known_errors": ["Against 15 barriers of small molecules on Ru, Rh, Ir and NiAl, derived from measurements (three are those of functionals that match molecular beams, one of them RPBE), the mean absolute error was 0.41 eV (46% of the mean size) in rev-vdW-DF2, 0.50 (55%) in r²SCAN+rVV10, 0.35 (39%) in optB88-vdW and 0.16 (18%) in RPBE. On average rev-vdW-DF2 put the 7 from the gas 0.56 eV (77%) too low, the 5 splittings on the surface 0.29 eV (31%) too low and the 3 recombinations 0.28 eV (22%) too high. In rev-vdW-DF2, 29 differences between them of over 0.2 eV (0.87 on average) were 58% off, and 86% had the right sign. So rev-vdW-DF2 missed our pass mark (0.2 eV and 25%, with differences under 50% off and 85% right in sign). RPBE met it. Trends between faces are barely tested. No measured case had a halogen, a precursor or a large ligand, or was on Mo or a silicide.", "In all 26 whole reactions that were checked against tabulated enthalpies (of metal halides, carbonyls and RuO₄), all four methods put the way from the gaseous precursor to the film too far uphill, by a mean 1.6 to 1.9 eV a molecule (47% to 57% of the mean size). Their spread doesn't show this error, and how it's shared among the steps is unknown.", "A random 162 steps were searched again on PET-MAD alone, about three times as hard and from another seed. In rev-vdW-DF2 its top was over 0.1 eV lower (about 14% of a typical barrier) in 24, and that much higher in 11. Only 10 of the lower ones were converged saddles that lead to the products, and those were at most 0.5 eV lower.", "As a test of the program alone, VASP made r²SCAN+rVV10 single points on the same structures for 1099 steps of smaller fragments without spin. Its barriers differed from our DFT code's by a mean 0.004 eV (0.6% of their mean size), and by at most 0.03."], "outcome": "The top is a saddle that was converged on DFT's forces, with a negative curvature along its mode. DFT relaxations from its two sides gave the structures before and after it. Those could stop at 0.05 eV/Å, so either may be a shelf and no true minimum.", "top_above_the_reactants_eV": {"rev-vdW-DF2": 0.14, "r²SCAN+rVV10": 0.16, "optB88-vdW": 0.15, "RPBE": 0.13, "range": "0.03 eV, 21% of their mean size (0.02 eV without RPBE)"}, "reaction_energy_eV": {"rev-vdW-DF2": -0.31, "r²SCAN+rVV10": -0.44, "optB88-vdW": -0.27, "RPBE": -0.42, "range": "0.17 eV, 47% of their mean size (0.17 eV without RPBE)", "signs": "agree"}, "rates": {"about": "By transition-state theory, at kT/h over the highest in free energy of the top and the two sides, with no tunnelling, diffusion or count of equivalent paths. Where two fragments meet, a constant is per site, and is to be multiplied by both coverages. The adsorbate's atoms vibrate harmonically on a rigid slab, with imaginary modes and those under 50 cm⁻¹ raised to that, which understates the entropy of what is loosely bound.", "°C": [200, 300, 400], "forward": {"rev-vdW-DF2_zero_point_change_to_the_top_eV": -0.02, "rev-vdW-DF2_prefactor_over_the_top_at_300_°C_per_s": "9.6e+12", "log10_rate_constant_per_s": {"rev-vdW-DF2": [11.6, 11.9, 12.1], "r²SCAN+rVV10": [11.4, 11.8, 12.0], "optB88-vdW": [11.6, 11.9, 12.1], "RPBE": [11.8, 12.0, 12.2], "range": [0.4, 0.2, 0.2], "range_without_RPBE": [0.2, 0.1, 0.1]}}, "backward": {"rev-vdW-DF2_zero_point_change_to_the_top_eV": -0.03, "rev-vdW-DF2_prefactor_over_the_top_at_300_°C_per_s": "4.0e+12", "log10_rate_constant_per_s": {"rev-vdW-DF2": [8.0, 8.8, 9.4], "r²SCAN+rVV10": [6.4, 7.5, 8.3], "optB88-vdW": [8.5, 9.2, 9.7], "RPBE": [7.0, 8.0, 8.7], "range": [2.1, 1.7, 1.4], "range_without_RPBE": [2.1, 1.7, 1.4]}}}, "in_rev-vdW-DF2": {"apart": {"AlCpCl*": "Al to 2 Al and 2 Ru; C to 1 Ru (×4); C to 1 Al", "AlCl*": "Al to 2 Al and 2 Ru", "(Cp)*": "C to 1 Al and 1 Ru (×2); C to 1 Ru (×3)"}, "along_the_path": {"before": {"eV_against_the_top_on_the_structures_mesh": -0.12, "parting_Al1–C6_Å": 2.17, "bonded": "Al to 2 Al and 2 Ru; C to 1 Ru (×4); C to 1 Al"}, "top": {"eV_against_the_top_on_the_structures_mesh": 0.0, "parting_Al1–C6_Å": 2.71, "bonded": "Al to 2 Al and 2 Ru; C to 1 Ru (×4); C to 1 Al"}, "after": {"eV_against_the_top_on_the_structures_mesh": -0.57, "parting_Al1–C6_Å": 3.5, "bonded": "Al to 2 Al and 2 Ru; C to 1 Ru (×4); C to 1 Al and 1 Ru"}}, "at_the_top": {"bonds_to_the_slab_Å": {"Al1–Ru(s)": [2.45, 2.45], "Al1–Al(s)": [2.7, 2.84], "C2–Ru(s)": [2.27], "C4–Ru(s)": [2.28], "C6–Al(s)": [2.32], "C8–Ru(s)": [2.28], "C10–Ru(s)": [2.27]}, "own_bonds_Å": {"C2–C4": 1.43, "C4–C6": 1.48, "C6–C8": 1.48, "C2–C10": 1.49, "C8–C10": 1.43, "Al1–Cl12": 2.13}, "bader_charge_e": 0.17, "bader_charges_e": {"Al1": 1.73, "C2": -0.16, "C4": -0.12, "C6": -0.42, "C8": -0.12, "C10": -0.16, "Cl12": -0.81}, "work_function_eV": {"clean": 4.91, "with_it": 4.91}, "d_band_centre_of_the_bonded_atoms_when_clean_eV": -0.83, "largest_move_of_a_slab_atom_Å": 0.13, "wavenumbers_cm-1": "135i 48 72 101 126 131 187 196 217 295 298 507 530 549 692 735 757 765 771 867 894 931 936 979 1024 1038 1209 1235 1280 1330 1354 2977 3072 3081 3101 3103", "structure_Å": "Al1 0.00 0.00 1.84; C2 4.43 -2.22 2.13; H3 5.44 -2.24 2.54; C4 3.58 -1.08 2.24; H5 3.89 -0.13 2.68; C6 2.18 -1.54 2.34; H7 1.58 -1.12 3.16; C8 2.21 -3.01 2.24; H9 1.42 -3.63 2.68; C10 3.57 -3.44 2.13; H11 3.93 -4.38 2.54; Cl12 -0.44 0.31 3.90; Al(s) -1.74 1.23 -0.04; Al(s) 1.69 -1.20 0.10; Ru(s) 0.87 1.33 -0.03; Ru(s) -0.96 -1.27 -0.03; Ru(s) 4.35 -1.23 0.09; Ru(s) 2.61 -3.69 0.09"}}, "doubts": ["Some of these results are doubtful; see the notes after them."], "notes_on_the_results": {"doubts": ["AlCpCl* has a ring that lies on the slab, and holds its Al by only one carbon, so it's well on the way to splitting."]}, "run_times": ["a search for a fragment's poses with the learned potential PET-MAD (76 atoms): 640 s on 16 vCPUs (AMD EPYC).", "a search for a step's saddles with the learned potential PET-MAD (76 atoms): 554 s on 16 vCPUs (Intel Xeon).", "rev-vdW-DF2 search for a saddle and its ends in our DFT code, with the learned potential PET-MAD choosing the steps (76 atoms): 473 s on 16 vCPUs (AMD EPYC).", "rev-vdW-DF2 relaxation of a slab in our DFT code (64 atoms): 22 s on 16 vCPUs (AMD EPYC).", "rev-vdW-DF2 single point on a slab in our DFT code, with a search for lower electronic states, 3 runs (64 to 76 atoms): 40 to 566 s each on 16 vCPUs (AMD EPYC, Intel Xeon).", "r²SCAN+rVV10 single point on a slab in our DFT code, with a search for lower electronic states, 2 runs (64 to 76 atoms): 60 to 171 s each on 16 vCPUs (AMD EPYC, Intel Xeon).", "optB88-vdW single point on a slab in our DFT code, with a search for lower electronic states, 2 runs (64 to 76 atoms): 54 to 61 s each on 16 vCPUs (Intel Xeon).", "RPBE single point on a slab in our DFT code, with a search for lower electronic states, 2 runs (64 to 76 atoms): 22 to 57 s each on 16 vCPUs (Intel Xeon).", "searches for saddles and their ends with a learned potential, and not DFT (76 atoms): 26 s on one shared H100.", "rev-vdW-DF2 force constants of an adsorbate by finite differences in our DFT code, 2 runs (76 atoms): 304 to 518 s each on 16 vCPUs (AMD EPYC)."]}